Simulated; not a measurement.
{"formula": "CaCo2SiC", "space_group": "Cmcm", "property": "plasma frequency and Fermi velocity", "method": {"name": "r²SCAN", "program": "The DFT code and BoltzTraP2 26.3.1", "known_error": "In our tests on 28 metals, its plasma frequencies missed the measured ones by 13% in the median and were mostly too high, most of all in the magnets Fe and FeSn, at 1.7 and 2.6 times the measured."}, "notes": ["BoltzTraP2 interpolated the bands from 672 irreducible k-points. The sums over the Fermi surface are at 300 K, without spin–orbit coupling. The plasma frequency is Drude's, unscreened. All electrons are taken to have one mean free path λ, which isn't calculated. Correlations that make electrons heavier are left out.", "The remaining notes are on the crystal's structure and ground state.", "r²SCAN puts the magnetic metals Cr, Fe and Co too low in energy beside many of their compounds, so one that has been made can seem unstable, most of all where that element is among its competing phases."], "structure": {"cell": {"a": 3.779, "b": 10.275, "c": 6.653}, "sites": [["Ca", "4c", 0, 0.4484, 0.25], ["Co", "8f", 0, 0.1634, 0.0584], ["Si", "4c", 0, 0.7282, 0.25], ["C", "4a", 0, 0, 0]], "relaxed_in": "r²SCAN", "starting_structure": "a calculated one from the Alexandria database"}, "values": {"plasma_frequency_eV": 3.69, "rms_fermi_velocity_1e5_m_per_s": 3.95, "resistivity_times_mean_free_path_1e-16_ohm_m2": 15.1, "lowest_plasma_frequency_eV": 3.39, "highest_plasma_frequency_eV": 3.87, "resistivity_times_mean_free_path_along_best_axis_1e-16_ohm_m2": 13.0, "resistivity_times_mean_free_path_along_worst_axis_1e-16_ohm_m2": 18.5}, "ground_state": {"method": "r²SCAN", "program": "dft", "energy_above_hull_meV_per_atom": 57, "magnetic_order": "none"}, "notes_on_the_results": {"notes": ["The plasma frequency is 3.87 eV along c, 3.78 along b and 3.39 along a, with a root mean square of 3.69. On their own k-mesh, these sums have 0.43 states per eV and atom at the Fermi level.", "The resistivity times λ is 13.0 × 10⁻¹⁶ Ω m² along c, 14.9 along b and 18.5 along a, with a harmonic mean of 15.1."]}, "run_times": {"this_property": ["r²SCAN single point with band energies (10 atoms, 384 k-points, bands at 102 k-points): 23 s on 4 vCPUs (AMD EPYC).", "r²SCAN single point with band energies, 4 runs (10 atoms, 384 k-points): from 13 s (bands at 285 k-points) to 13 s (bands at 320 k-points) on 16 vCPUs (AMD EPYC), summing to 52 s.", "BoltzTraP2, band interpolation and Boltzmann transport, 3 runs (10 atoms): from 3 s (5 bands, 102 irreducible k-points) to 5 s (6 bands, 672 irreducible k-points) on 4 vCPUs (AMD EPYC), summing to 12 s.", "Together these used 16 vCPU-minutes."]}}